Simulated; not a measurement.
{"material": "amorphous SiO₂/largely crystalline HfO₂ with an oxide layer of 50% Yb and 50% Zr, at 3.6×10¹⁴ cations/cm²", "family": "thinner and thicker dipole layers between amorphous silica and largely crystalline hafnia", "design": {"dopant": "Zr", "codopant": "Yb", "share": 50, "cations": 4}, "added_cations_1e14_per_cm2": {"Yb": 1.81, "Zr": 1.81}, "method": "Learned potentials made this structure. NEP89 quenched the two films, and PET-MAD relaxed them, and then, with every mass set to 25 u, melted the middle of the stack at 5000 K, held it at 3200 K for 4.5 ps, cooled it to 1400 K in 9 ps and then to 100 K, and relaxed it. r²SCAN in VASP at 420 eV (PAW, Γ point, dipole correction) then relaxed it for up to 12 steps, towards 0.12 eV/Å. Atoms tagged 0 stayed where the potentials put them, and those tagged 2 moved as one body. A threshold shift is the vacuum step of a blank, which is the same stack with a layer of HfO₂, less this stack's. The learned potential is poor for open 4f shells, so it melted Lu in place of Yb, and only the DFT relaxation tells the two apart. There Yb is trivalent, with its 4f electrons held in the core, so their levels are left out of the gap. Our DFT code has no PAW file of Eu, Gd or Yb with 4f in the core, so VASP calculated these cells. The undoped ones are our DFT code's. The blank's layer has as many cations as this one. What HSE06 adds to the blank is taken from a blank with eight. No cell was tested for whether bonds still join the silica to the hafnia.", "check_against_measurements": "At this dose the method failed its check. With La, Al and Y, mean shifts from the blank were 0.165 V off, where predicting no shift gives 0.166, though the three came out in the measured order. From the stack with no layer, which wasn't the check's zero, they were 0.05 V off. The measured values were interpolated or scaled from other doses, and the other elements and quantities are unchecked at this one. No measured shift was compared for Yb. No measured shift was compared for Zr.", "limits": "There is no silicon channel, gate metal or fixed charge, and the layer was put at the interface by hand. The potentials have no explicit long-range electrostatics. PET-MAD's energies favour large dipoles more than r²SCAN's do, so it probably exaggerates differences between layers. The slab's free faces can set its gap. The melt's height is fixed by an assumed volume for each oxide, which the added thickness mostly repeats.", "note": "This is one small glass. Its step scatters from glass to glass by 0.6 to 1.2 V, depending on the layer, so only the mean of many is a prediction. A state's shares are of its weight inside VASP's PAW spheres, and another division would give other shares.", "zero_of_the_shifts": "The blank only adds HfO₂ to HfO₂, which should shift nothing, yet its vacuum step lies 0.21 ± 0.05 V from that of the stack with no layer, for an unknown cause. So the zero of these shifts is unsure by about that much, and those from the blank were mostly more negative than the measured ones. This layer's mean shift is negative from the blank and positive from the stack with no layer, so the calculation doesn't show which way it moves a threshold.", "threshold_shift_of_all_cells_V": {"mean": -0.121, "standard_error": 0.069, "cells": 128, "mean_from_the_stack_with_no_layer": 0.092}, "r2SCAN": {"vacuum_step_hafnia_less_silica_eV": -1.169, "slab_gap_eV": 4.406, "highest_filled_state_shares": {"Si": 0.0, "O": 0.93, "Hf": 0.05, "Zr": 0.0, "Yb": 0.01}, "lowest_empty_state_shares": {"Si": 0.0, "O": 0.14, "Hf": 0.86, "Zr": 0.0, "Yb": 0.0}, "threshold_shift_V": -0.152, "largest_force_left_eV_per_angstrom": 0.135, "dopants": {"Yb": {"effective_coordination_number": 4.42, "oxygen_bond_angstrom": 2.169, "share_of_its_oxygens_on_Si": 0.7, "share_of_its_oxygens_on_Hf": 0.3}, "Zr": {"effective_coordination_number": 4.78, "oxygen_bond_angstrom": 2.061, "share_of_its_oxygens_on_Si": 0.45, "share_of_its_oxygens_on_Hf": 0.55}}, "Si_O_Si_bridges": 43, "oxygens_on_one_Si": 10, "O_O_bonds": 0}, "structure_from_the_learned_potentials": {"cell_angstrom": [10.5, 10.5, 28.0], "elements": "Si Si O O O O Si Si O Si Si Si O O Si O O O O O Si Si Si O Si Si O O Si Si O Si O O O O O Si Si O O O O O O O O O O O Si O Si O O O Si O O O Si O O O O O O O O Si Si O O O O O Hf Hf Hf O O O Hf O O O O O Hf O Hf O Hf O O O O Hf O O Hf O Hf Hf Hf O O Hf Hf O Hf O O O O O Hf O O O O O Hf Hf Hf O Hf O Hf O O O O O O Hf O O O O O Hf O Hf O O O Zr Yb Zr O O O O Yb", "tags": "11101110100010000010101010011111000100001110011001001010010111100110010111211111121212222121212112221222111211222212111221212112221111222222112111111111111", "positions_angstrom": [[1.556, 0.624, 12.211], [8.022, 1.164, 9.207], [1.868, 5.727, 9.625], [2.651, 1.291, 7.259], [2.087, 10.395, 10.847], [8.002, 10.159, 12.092], [4.375, 7.816, 12.018], [8.625, 1.405, 6.149], [7.777, 7.728, 12.896], [2.862, 2.906, 7.189], [1.826, 6.92, 8.542], [10.411, 3.842, 6.1], [4.376, 3.672, 13.29], [6.499, 3.457, 7.422], [7.624, 4.631, 7.467], [4.256, 3.054, 6.268], [7.015, 5.874, 6.643], [8.949, 10.359, 5.727], [5.652, 8.821, 11.933], [7.37, 8.236, 5.601], [10.131, 2.526, 10.816], [3.783, 0.12, 7.296], [2.298, 4.185, 9.885], [3.461, 9.398, 6.265], [7.273, 8.775, 11.745], [7.291, 8.768, 8.807], [8.755, 1.414, 7.792], [7.904, 9.248, 15.119], [9.597, 6.386, 15.059], [7.476, 3.88, 10.298], [8.93, 3.632, 11.087], [4.695, 4.585, 11.958], [2.096, 7.242, 5.396], [6.136, 8.044, 7.917], [7.091, 1.838, 5.663], [3.403, 4.198, 11.054], [9.135, 4.276, 7.012], [0.604, 6.722, 5.883], [6.324, 7.329, 6.454], [3.176, 3.6, 8.648], [2.757, 1.533, 12.777], [0.293, 1.69, 12.067], [7.093, 2.385, 9.744], [7.843, 4.937, 9.03], [9.776, 2.42, 5.517], [7.55, 8.132, 10.268], [1.554, 8.402, 9.177], [1.421, 3.504, 6.682], [3.222, 7.095, 7.719], [2.158, 6.41, 15.144], [3.409, 7.758, 6.241], [8.639, 8.682, 7.848], [7.23, 7.853, 14.427], [4.869, 7.239, 5.732], [3.582, 8.119, 10.638], [10.0, 7.893, 5.618], [8.78, 8.806, 6.2], [0.936, 3.294, 10.154], [7.026, 10.352, 9.055], [6.186, 4.317, 11.241], [3.524, 2.389, 13.967], [0.607, 1.604, 16.828], [2.309, 2.847, 15.055], [5.224, 0.85, 7.072], [3.758, 9.966, 8.757], [10.108, 4.962, 14.536], [4.657, 6.217, 12.201], [0.204, 5.249, 5.263], [0.657, 6.54, 7.5], [2.756, 9.28, 9.86], [5.748, 2.313, 6.55], [9.397, 1.263, 10.092], [0.993, 4.23, 17.006], [6.338, 2.556, 19.107], [7.983, 2.542, 22.732], [9.09, 9.298, 18.298], [7.654, 5.827, 17.278], [5.04, 4.163, 18.626], [5.267, 7.961, 18.574], [3.864, 9.476, 19.19], [4.529, 1.349, 14.639], [2.733, 6.047, 22.726], [10.136, 7.615, 18.553], [10.425, 2.545, 22.675], [0.898, 9.99, 13.21], [7.985, 6.041, 22.727], [2.726, 9.546, 22.729], [10.379, 7.798, 20.718], [9.13, 7.794, 22.305], [5.68, 7.982, 14.593], [6.543, 9.542, 21.204], [3.868, 2.496, 18.818], [9.13, 0.791, 22.307], [1.025, 5.944, 19.001], [7.656, 4.289, 20.915], [3.551, 7.282, 17.784], [9.036, 2.487, 18.96], [3.877, 0.793, 22.305], [5.129, 0.792, 20.72], [7.658, 0.79, 20.919], [2.395, 2.598, 17.369], [5.13, 7.791, 20.718], [3.877, 7.795, 22.302], [3.879, 4.294, 22.306], [10.187, 0.795, 18.474], [6.454, 9.676, 19.078], [5.087, 9.382, 16.962], [1.293, 6.047, 21.199], [7.372, 9.757, 17.136], [8.862, 5.869, 18.894], [6.543, 6.041, 21.204], [7.657, 7.793, 20.917], [5.129, 4.292, 20.722], [10.38, 0.793, 20.719], [1.062, 9.717, 18.99], [10.426, 6.046, 22.672], [2.127, 6.008, 17.066], [6.402, 4.205, 17.098], [3.138, 0.702, 17.34], [2.407, 7.797, 20.91], [2.408, 0.796, 20.913], [2.573, 9.33, 15.577], [6.542, 2.539, 21.205], [7.592, 2.487, 17.505], [1.29, 9.546, 21.2], [1.117, 2.586, 19.064], [4.854, 0.681, 18.568], [10.421, 9.546, 22.674], [1.294, 2.545, 21.202], [2.732, 2.546, 22.73], [8.688, 0.832, 17.04], [6.984, 7.691, 17.337], [8.948, 3.919, 16.826], [6.045, 6.0, 18.981], [5.168, 9.542, 22.672], [9.13, 4.29, 22.302], [5.174, 2.542, 22.678], [5.176, 6.046, 22.678], [7.978, 9.542, 22.737], [2.408, 4.295, 20.915], [9.628, 6.532, 16.702], [10.191, 4.201, 18.616], [10.38, 4.291, 20.716], [2.579, 9.242, 17.664], [3.502, 4.514, 17.383], [3.406, 8.425, 13.186], [1.105, 7.875, 17.22], [0.041, 3.126, 15.305], [4.548, 9.762, 14.908], [1.733, 8.133, 14.297], [6.234, 1.036, 17.036], [9.399, 1.844, 14.473], [7.895, 6.451, 15.064], [10.213, 7.69, 14.329], [9.279, 10.412, 13.71]]}, "structure_after_r2SCAN": {"cell_angstrom": [10.5, 10.5, 28.0], "elements": "Si Si O O O O Si Si O Si Si Si O O Si O O O O O Si Si Si O Si Si O O Si Si O Si O O O O O Si Si O O O O O O O O O O O Si O Si O O O Si O O O Si O O O O O O O O Si Si O O O O O Hf Hf Hf O O O Hf O O O O O Hf O Hf O Hf O O O O Hf O O Hf O Hf Hf Hf O O Hf Hf O Hf O O O O O Hf O O O O O Hf Hf Hf O Hf O Hf O O O O O O Hf O O O O O Hf O Hf O O O Zr Yb Zr O O O O Yb", "tags": "11101110100010000010101010011111000100001110011001001010010111100110010111211111121212222121212112221222111211222212111221212112221111222222112111111111111", "positions_angstrom": [[1.779, 0.664, 12.257], [8.063, 1.14, 9.218], [1.882, 5.717, 9.614], [2.651, 1.291, 7.259], [2.238, 10.396, 10.901], [8.246, 10.144, 12.099], [4.599, 7.849, 12.035], [8.625, 1.405, 6.149], [8.129, 7.681, 12.842], [2.862, 2.906, 7.189], [1.826, 6.92, 8.542], [10.411, 3.842, 6.1], [4.644, 3.701, 13.228], [6.499, 3.457, 7.422], [7.624, 4.631, 7.467], [4.256, 3.054, 6.268], [7.015, 5.874, 6.643], [8.949, 10.359, 5.727], [5.91, 8.823, 12.056], [7.37, 8.236, 5.601], [10.227, 2.469, 10.815], [3.783, 0.12, 7.296], [2.369, 4.201, 9.918], [3.461, 9.398, 6.265], [7.522, 8.755, 11.768], [7.291, 8.768, 8.807], [8.755, 1.414, 7.792], [8.364, 9.251, 15.041], [10.175, 6.376, 15.005], [7.574, 3.866, 10.288], [9.034, 3.591, 11.057], [4.85, 4.634, 11.913], [2.096, 7.242, 5.396], [6.136, 8.044, 7.917], [7.091, 1.838, 5.663], [3.517, 4.284, 11.043], [9.135, 4.276, 7.012], [0.604, 6.722, 5.883], [6.324, 7.329, 6.454], [3.176, 3.6, 8.648], [2.907, 1.704, 12.729], [0.382, 1.567, 12.049], [7.16, 2.374, 9.752], [7.843, 4.937, 9.03], [9.776, 2.42, 5.517], [7.628, 8.139, 10.255], [1.628, 8.37, 9.274], [1.421, 3.504, 6.682], [3.222, 7.095, 7.719], [2.75, 6.446, 15.101], [3.409, 7.758, 6.241], [8.639, 8.682, 7.848], [7.72, 7.794, 14.419], [4.869, 7.239, 5.732], [3.787, 8.184, 10.674], [10.0, 7.893, 5.618], [8.78, 8.806, 6.2], [1.051, 3.259, 10.231], [7.026, 10.352, 9.055], [6.314, 4.342, 11.206], [3.902, 2.369, 13.874], [1.259, 1.649, 16.848], [2.87, 2.831, 15.101], [5.224, 0.85, 7.072], [3.758, 9.966, 8.757], [10.695, 4.958, 14.48], [4.849, 6.254, 12.172], [0.204, 5.249, 5.263], [0.657, 6.54, 7.5], [2.85, 9.262, 9.907], [5.748, 2.313, 6.55], [9.474, 1.235, 10.061], [1.678, 4.298, 16.968], [7.077, 2.625, 19.047], [8.746, 2.606, 22.649], [9.795, 9.321, 18.222], [8.328, 5.889, 17.27], [5.76, 4.213, 18.558], [5.953, 8.021, 18.508], [4.59, 9.531, 19.143], [4.958, 1.266, 14.326], [3.496, 6.111, 22.642], [10.86, 7.67, 18.466], [11.188, 2.609, 22.592], [1.244, 10.088, 13.369], [8.748, 6.105, 22.644], [3.489, 9.61, 22.646], [11.141, 7.862, 20.635], [9.892, 7.858, 22.222], [6.172, 7.821, 14.671], [7.306, 9.606, 21.121], [4.606, 2.567, 18.752], [9.893, 0.855, 22.224], [1.757, 6.042, 18.913], [8.419, 4.353, 20.832], [4.234, 7.353, 17.729], [9.761, 2.537, 18.896], [4.64, 0.858, 22.222], [5.892, 0.856, 20.637], [8.421, 0.854, 20.836], [3.083, 2.655, 17.349], [5.892, 7.856, 20.635], [4.64, 7.859, 22.219], [4.642, 4.358, 22.223], [10.855, 0.812, 18.434], [7.168, 9.74, 19.005], [5.762, 9.452, 16.908], [2.056, 6.111, 21.116], [8.029, 9.801, 17.089], [9.59, 5.94, 18.846], [7.306, 6.105, 21.12], [8.42, 7.858, 20.834], [5.892, 4.357, 20.639], [11.143, 0.858, 20.636], [1.759, 9.731, 18.934], [11.189, 6.11, 22.589], [2.839, 6.05, 17.009], [7.112, 4.249, 17.048], [3.81, 0.771, 17.369], [3.17, 7.862, 20.827], [3.171, 0.861, 20.83], [3.237, 9.486, 15.604], [7.305, 2.604, 21.122], [8.301, 2.532, 17.445], [2.053, 9.611, 21.116], [1.856, 2.688, 19.023], [5.552, 0.743, 18.514], [11.184, 9.611, 22.591], [2.056, 2.61, 21.118], [3.495, 2.61, 22.647], [9.35, 0.846, 17.033], [7.671, 7.753, 17.308], [9.648, 3.985, 16.82], [6.76, 6.054, 18.906], [5.931, 9.606, 22.589], [9.893, 4.355, 22.219], [5.937, 2.606, 22.595], [5.938, 6.11, 22.595], [8.741, 9.607, 22.654], [3.171, 4.36, 20.832], [10.279, 6.584, 16.642], [10.9, 4.256, 18.573], [11.142, 4.356, 20.633], [3.282, 9.308, 17.628], [4.193, 4.574, 17.356], [3.732, 8.464, 13.258], [1.784, 7.957, 17.051], [0.633, 3.161, 15.33], [5.156, 9.717, 14.797], [2.169, 8.227, 14.516], [6.906, 1.111, 16.977], [9.867, 1.931, 14.57], [8.478, 6.44, 15.058], [10.714, 7.686, 14.249], [9.617, 10.565, 13.639]]}, "run_times": ["melt and quench of 2 cells with the learned potential PET-MAD, 64 runs (155 atoms): 2,494 to 3,785 s each on 4 vCPUs (AMD EPYC, Intel Xeon).", "r²SCAN relaxation in VASP, 128 runs (155 atoms): 905 to 5,719 s each on 16 vCPUs (AMD EPYC, Intel Xeon).", "HSE06 single point in VASP, 4 runs (155 atoms): 1,157 to 1,692 s each on 16 vCPUs (AMD EPYC, Intel Xeon)."]}